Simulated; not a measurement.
{"formula": "Bi3ScMo2O12", "space_group": "C2/c", "property": "orbital make-up of the electronic states", "method": {"name": "r²SCAN, with Löwdin's projections of the states", "program": "our DFT code", "known_error": "In our tests on 61 crystals, our DFT code and VASP agreed within 0.05 eV on a centre and 1 point on a share nine times in ten, but another choice of orbitals often changes a share by 10 to 60% of itself, and typically moves a centre by 0.1 eV, or by 0.3 for an early metal's d and 0.7 for a metal's p."}, "notes": ["Our DFT code projects the states on free atoms' orbitals, made orthogonal by Löwdin's method, and our own script averages over energy, so counts and shares are approximate.", "A shell's centre is the mean energy of the middle 80% of its filled states, over all its element's atoms, and its marks are the means around their 10% and 90% points. Its count includes its share of the bonds, so a formally empty shell has one too.", "What a shell has below the lowest energy that is counted, as in the 2s bands of N, O and F, is left out, so its count can be short.", "Energies are from the valence-band top, and states are counted down to −12 eV, or −17 for Bi 6s. A shell may have gaps between its marks, so its centre is a mean and needn't be a level. Weight in a distant band can pull a mark far out, and the centre too.", "The shares of the highest filled and the lowest empty state are means over any states that are degenerate with them. Those within 0.3 eV can differ, since a flatter band nearby can outweigh that state.", "The rest of the states lies in shells that aren't named, such as most elements' outer s, or in no orbital, as between the atoms. Most metals' empty p shells aren't projected on, so their neighbours' counts and shares take in part of that weight.", "The d shell of Sc is wide enough to take in part of the neighbours' states, so its weight in the filled states can be too high.", "These states are calculated without spin–orbit coupling, which would split Bi 6p.", "The remaining notes are on the crystal's structure and ground state.", "With spin–orbit coupling a gap in r²SCAN is usually too narrow, so it needn't be nearer the real one than the gap without."], "caution": "The crystal's structure or ground state is in some doubt; see the notes after the results.", "values": {"filled_shells": {"Bi 6s": {"electrons_per_atom": 1.8, "centre_eV": -7.74, "lower_mark_eV": -9.6, "upper_mark_eV": -0.7}, "Bi 6p": {"electrons_per_atom": 1.2, "centre_eV": -3.65, "lower_mark_eV": -5.3, "upper_mark_eV": -1.3}, "Sc 3d": {"electrons_per_atom": 1.1, "centre_eV": -2.57, "lower_mark_eV": -4.6, "upper_mark_eV": -0.9}, "Mo 4d": {"electrons_per_atom": 3.4, "centre_eV": -4.36, "lower_mark_eV": -5.3, "upper_mark_eV": -2.8}, "O 2p": {"electrons_per_atom": 4.9, "centre_eV": -2.57, "lower_mark_eV": -4.9, "upper_mark_eV": -0.9}}, "shares_within_0.3_eV_of_the_valence_band_top_percent": {"O 2p": 74, "Bi 6s": 17, "Bi 6p": 5, "Mo 4d": 1, "Sc 3d": 1, "the rest": 2}, "shares_within_0.3_eV_of_the_conduction_band_bottom_percent": {"Mo 4d": 50, "O 2p": 26, "Bi 6p": 17, "Sc 3d": 1, "the rest": 6}, "shares_of_the_highest_filled_state_percent": {"O 2p": 75, "Bi 6s": 18, "Bi 6p": 4, "Mo 4d": 1, "the rest": 2}, "shares_of_the_lowest_empty_state_percent": {"Mo 4d": 51, "O 2p": 23, "Bi 6p": 19, "Sc 3d": 1, "the rest": 6}}, "structure": {"cell": {"a": 17.03, "b": 11.61, "c": 5.316, "beta": 104.54}, "sites": [["Bi", "4e", 0, 0.1621, 0.25], ["Bi", "8f", 0.1542, 0.3823, 0.4339], ["Sc", "4e", 0, 0.5897, 0.25], ["Mo", "8f", 0.1695, 0.1271, 0.9302], ["O", "8f", 0.0487, 0.2945, 0.53], ["O", "8f", 0.0822, 0.4764, 0.0843], ["O", "8f", 0.097, 0.0422, 0.7222], ["O", "8f", 0.1174, 0.2145, 0.1233], ["O", "8f", 0.216, 0.2129, 0.7356], ["O", "8f", 0.2488, 0.0451, 0.1346]], "relaxed_in": "r²SCAN", "starting_structure": "a calculated one from the Materials Project"}, "ground_state": {"method": "r²SCAN", "program": "our DFT code", "energy_above_hull_meV_per_atom": 0, "magnetic_order": "none"}, "notes_on_the_results": {"notes": ["The remaining notes are on the crystal's structure and ground state.", "The ground state's band edges weren't searched for again with spin–orbit coupling, so its gap with that may be too wide.", "Without spin–orbit coupling, a wide gap in r²SCAN of an oxide of Bi is typically within about 10% of the measured edge of absorption."]}, "run_times": {"this_property": ["Our DFT code, r²SCAN single point with density of states (36 atoms, 45 k-points, 396-point k-mesh for the density of states): 2.9 min on 16 vCPUs (AMD EPYC)."]}}